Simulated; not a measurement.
{"material": "amorphous Si₈₉Sr₁₁ oxide", "nominal_atomic_percent": {"O": 65.4, "Si": 30.8, "Sr": 3.81}, "how_its_cells_were_made": "The learned potential PET-MAD-S 1.6 cooled 6 melts of about 101 atoms (starting temperature 3900 to 4500 K) at 86 to 99 K/ps, with its pressure corrected to DFT's, to 45% of their starting temperature, and then to 300 K in a few ps. VASP, in r²SCAN+rVV10 without spin, then relaxed each glass's atoms and volume at 0 K. Springs kept the hot anions from pairing. So fast a quench leaves more disorder than a real glass has, and the composition may really crystallise or unmix.", "cell": "Number 3 of 6. One cell's values scatter about the glass's.", "atoms_in_the_cell": {"O": 66, "Si": 31, "Sr": 4}, "structure": {"method": "A learned potential's quench, last relaxed in r²SCAN+rVV10 by our DFT code.", "cubic_cell_side_angstrom": 11.629, "positions_angstrom": {"O": [[11.14, 10.43, 6.09], [8.16, 5.96, 4.12], [7.3, 3.54, 1.02], [9.89, 2.98, 0.91], [11.21, 2.25, 8.9], [9.6, 7.83, 1.89], [10.61, 6.54, 11.37], [5.74, 5.45, 11.45], [4.67, 1.14, 2.87], [3.92, 2.71, 0.82], [2.17, 5.06, 3.56], [4.67, 1.96, 7.58], [10.29, 5.32, 2.06], [7.84, 10.83, 0.37], [6.7, 8.0, 3.28], [8.36, 9.58, 9.39], [6.32, 5.58, 2.28], [1.41, 0.35, 9.15], [6.25, 0.47, 6.2], [7.13, 10.64, 2.94], [5.57, 5.95, 4.66], [4.85, 3.31, 4.34], [4.76, 7.75, 0.87], [6.73, 11.56, 9.66], [2.57, 9.17, 1.37], [3.23, 6.25, 8.02], [4.62, 4.59, 6.59], [8.3, 7.07, 8.99], [4.33, 4.08, 9.1], [5.82, 0.77, 0.47], [3.8, 1.02, 5.34], [1.28, 6.87, 1.74], [10.63, 8.28, 9.36], [8.3, 1.18, 1.97], [7.82, 4.42, 8.68], [5.84, 6.23, 8.3], [9.63, 10.46, 2.3], [9.85, 8.82, 4.38], [9.9, 3.16, 3.55], [3.48, 5.5, 1.27], [3.42, 7.38, 3.1], [2.48, 2.42, 3.64], [4.74, 9.66, 2.75], [7.08, 4.0, 5.52], [0.54, 8.6, 11.49], [2.15, 2.7, 8.37], [6.73, 9.89, 7.49], [8.49, 10.67, 5.66], [3.53, 6.58, 10.51], [3.87, 1.69, 10.03], [0.17, 9.11, 2.5], [7.86, 6.2, 6.67], [0.53, 3.47, 2.25], [8.09, 1.66, 11.04], [8.23, 5.99, 0.54], [6.0, 9.72, 5.1], [2.69, 8.59, 8.91], [9.39, 8.64, 7.06], [3.22, 0.46, 0.55], [0.46, 3.54, 4.91], [1.05, 6.65, 9.71], [9.7, 4.49, 5.78], [4.04, 10.98, 7.39], [5.5, 9.23, 9.6], [10.28, 1.96, 6.03], [1.49, 2.37, 10.94]], "Si": [[9.81, 9.65, 5.82], [6.93, 5.11, 0.86], [1.03, 1.88, 9.38], [10.56, 3.74, 2.18], [6.71, 6.42, 3.58], [4.52, 1.22, 1.29], [2.57, 6.14, 2.44], [6.17, 9.5, 3.5], [5.52, 4.43, 5.28], [8.25, 11.18, 1.91], [7.49, 5.88, 8.24], [2.56, 7.07, 9.31], [6.96, 10.64, 6.08], [10.2, 9.03, 2.82], [9.69, 6.44, 1.06], [3.73, 2.63, 8.7], [3.9, 8.51, 2.02], [4.4, 6.3, 0.19], [4.67, 0.62, 6.68], [10.47, 3.21, 5.09], [11.51, 7.51, 10.45], [3.97, 1.99, 4.07], [8.26, 5.16, 5.53], [9.19, 8.39, 8.65], [2.95, 1.92, 11.38], [8.4, 2.37, 0.86], [4.54, 5.28, 8.05], [1.41, 3.63, 3.6], [7.09, 0.37, 11.16], [1.1, 8.45, 1.37], [6.8, 9.98, 9.13]], "Sr": [[0.62, 0.66, 6.73], [3.3, 10.64, 9.86], [4.57, 8.57, 7.35], [9.03, 2.51, 8.17]]}}, "density": {"method": "The volume that VASP's r²SCAN+rVV10 gave after the learned potential's quench.", "known_error": "It was 4% from the measured density (root mean square) in 45 oxide glasses and dense films.", "g_per_cm3": 2.4}, "thermal_conductivity": {"method": "Calculated by the harmonic theory of Allen and Feldman, in r²SCAN+rVV10 without spin, by our plane-wave PAW DFT code. That relaxed the cell's atoms again at its volume, to 0.003 eV/Å, and found its force constants by perturbation theory, at 500 eV and Γ. They were interpolated to 4×4×4 wavevectors, with the long-ranged forces of the Born charges. A mode's diffusivity sums its couplings to the others by the heat flux, and we gave that sum's delta function a Gaussian's standard deviation of 1.5 meV, which is four spacings of the lower half of the modes. The modes have Bose–Einstein statistics, and the structure is frozen at every temperature. Anharmonicity, the long free paths of sound waves, any electrons' heat and a film's interfaces are left out.", "known_error": "It usually reads low, and it failed its check on films. For about 55 bulk oxide glasses at room temperature, it gave a median 0.8 of the measured value, and 0.65 to 1.1 for eight in ten. About a quarter of those were measured as diffusivities, which we multiplied by our own heat capacities. For 19 oxide and nitride films the median was 0.8 too, but that range was 0.5 to 1.6, and it predicted the changes between one laboratory's films no better than assuming none. In–Zn and In–Ga–Zn oxides read 0.45 to 0.75, and no oxide of Hf or Zr could be checked. Other temperatures are nearly unchecked, and the cold values can be much lower still, as Si₃N₄'s was at 100 K.", "at_300_k_w_per_m_k": 0.747, "along_x_y_and_z_at_300_k_w_per_m_k": [0.838, 0.679, 0.725], "by_temperature_w_per_m_k": {"100 K": 0.39, "150 K": 0.527, "200 K": 0.623, "250 K": 0.694, "300 K": 0.747, "400 K": 0.823, "500 K": 0.871, "600 K": 0.902}}, "dielectric_response": {"method": "Perturbation theory in r²SCAN+rVV10 by our DFT code, on a shifted 2×2×2 mesh, with the ions' part from the harmonic modes at Γ. One soft mode can dominate that part in a cell.", "known_error": "These weren't themselves checked against measurements. In 356 oxide cells both constants were a median 2% above those of a method in VASP, whose static constant erred by about 25% against measured oxides. That one was 1.6 to 1.8 times too high for five of nine films with much La or Zr, and only 0.4 to 0.6 of the four highest measured constants, those of Nb₂O₅, SrTa₂O₆, LaLuO₃ and a bismuth borate.", "electronic_dielectric_constant": 2.19, "static_dielectric_constant": 4.69, "mean_born_charges_e": {"O": -1.6, "Si": 3.11, "Sr": 2.35}}, "run_times": ["r²SCAN+rVV10 relaxation, perturbation theory with a field and Allen–Feldman sums in our DFT code (101 atoms): 498 s on 16 vCPUs (AMD EPYC)."]}